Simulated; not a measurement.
{"material": "amorphous SiO₂/largely crystalline HfO₂ with an oxide layer of 50% Mg and 50% Sc", "family": "dipole layers between amorphous silica and largely crystalline hafnia", "design": {"dopant": "Sc", "codopant": "Mg", "share": 50}, "added_cations_1e14_per_cm2": {"Mg": 3.63, "Sc": 3.63}, "method": "Learned potentials made this structure. NEP89 quenched the two films, and PET-MAD relaxed them, and then, with every mass set to 25 u, melted the middle of the stack at 5000 K, held it at 3200 K for 4.5 ps, cooled it to 1400 K in 9 ps and then to 100 K, and relaxed it. r²SCAN at 500 eV (PAW, Γ point, dipole correction) then relaxed it for up to 12 steps, towards 0.12 eV/Å. Atoms tagged 0 stayed where the potentials put them, and those tagged 2 moved as one body. The undoped stacks' and crystalline oxides' values were calculated beforehand in the DFT code, with the same PAW files. A threshold shift is the vacuum step of a blank, which is the same stack with a layer of HfO₂, less this stack's.", "check_against_measurements": "This method missed its check: for six elements, differences between mean shifts were 0.32 V off, where 0.25 was allowed and predicting no change gives 0.44. That supports a large change's direction, and not its size. The other quantities are unchecked. Measured with Sc alone, in other stacks: −0.05 V for a whole film of its oxide, with fixed charge taken out (Adachi et al., ECS Transactions 11(4), 157, 2007).", "limits": "There is no silicon channel, gate metal or fixed charge, and the layer was put at the interface by hand. The potentials have no explicit long-range electrostatics. PET-MAD's energies favour large dipoles more than r²SCAN's do, so it probably exaggerates differences between layers. The slab's free faces can set its gap. The melt's height is fixed by an assumed volume for each oxide, which the added thickness mostly repeats.", "note": "This is one small glass. Its step scatters from glass to glass by 0.6 to 1.2 V, depending on the layer, so only the mean of many is a prediction. A state's shares are as the DFT code divides it among the atoms, and another division would give other shares.", "zero_of_the_shifts": "The blank only adds HfO₂ to HfO₂, which should shift nothing, yet its vacuum step lies 0.26 ± 0.05 V from that of the stack with no layer, for an unknown cause. So the zero of these shifts is unsure by about that much, and those from the blank were mostly more negative than the measured ones.", "threshold_shift_of_all_cells_V": {"mean": -0.277, "standard_error": 0.072, "cells": 128, "mean_from_the_stack_with_no_layer": -0.012}, "r2SCAN": {"vacuum_step_hafnia_less_silica_eV": -0.742, "slab_gap_eV": 4.449, "highest_filled_state_shares": {"O": 0.96, "Si": 0.0, "Hf": 0.04, "Sc": 0.0, "Mg": 0.0}, "lowest_empty_state_shares": {"O": 0.4, "Si": 0.01, "Hf": 0.59, "Sc": 0.0, "Mg": 0.0}, "threshold_shift_V": -0.535, "largest_force_left_eV_per_angstrom": 0.086, "dopants": {"Mg": {"effective_coordination_number": 3.98, "oxygen_bond_angstrom": 1.981, "share_of_its_oxygens_on_Si": 0.75, "share_of_its_oxygens_on_Hf": 0.38}, "Sc": {"effective_coordination_number": 4.54, "oxygen_bond_angstrom": 2.041, "share_of_its_oxygens_on_Si": 0.58, "share_of_its_oxygens_on_Hf": 0.47}}, "Si_O_Si_bridges": 38, "oxygens_on_one_Si": 20, "O_O_bonds": 0}, "structure_from_the_learned_potentials": {"cell_angstrom": [10.5, 10.5, 28.0], "elements": "O O O O O O Si O Si Si Si O O O O O Si Si Si O O O O O O Si Si Si O O O Si O O O O Si O O O O Si O O O O Si Si O O Si Si O O Si O O O O O Si Si Si Si O O O Si O O O Si O O Hf O O Hf Hf Hf O O O Hf O O O O Hf O O O Hf O O Hf O O O O Hf O Hf O O Hf O O O O O O Hf Hf Hf O Hf Hf O O O Hf Hf O Hf O O O Hf O Hf O O O O O O O O Hf Hf O O Hf Sc O Sc O O O Sc O Mg Mg Sc O O O O O Mg Mg", "tags": "010001100100101110101101100111011110100001101111011100001100000110101010222211121121122122122121222111221222211122111111122211121211212121222211111111111111111111", "positions_angstrom": [[2.609, 7.785, 8.101], [6.228, 4.909, 12.183], [5.663, 5.964, 8.318], [4.306, 8.141, 6.153], [8.296, 1.01, 5.99], [9.363, 5.245, 13.441], [9.264, 2.302, 11.377], [8.242, 5.737, 7.313], [5.286, 4.387, 8.252], [0.425, 5.479, 13.29], [10.488, 8.053, 6.267], [6.395, 3.799, 7.243], [3.396, 5.945, 11.143], [2.153, 3.563, 5.533], [5.664, 3.802, 9.73], [2.054, 0.133, 7.514], [1.909, 5.555, 10.737], [8.825, 5.439, 5.827], [1.229, 7.98, 8.985], [3.838, 4.085, 7.59], [8.21, 10.083, 13.787], [9.957, 7.736, 15.582], [0.274, 1.742, 5.823], [7.719, 2.921, 11.42], [8.675, 8.65, 11.574], [6.728, 1.001, 6.32], [0.624, 3.317, 6.067], [7.3, 2.64, 16.054], [7.774, 7.141, 9.538], [9.878, 3.092, 10.058], [6.477, 1.127, 7.948], [5.933, 0.127, 9.115], [0.976, 4.938, 11.884], [7.054, 9.737, 9.799], [6.433, 8.678, 15.218], [6.797, 8.0, 7.337], [0.762, 3.244, 9.193], [1.538, 8.068, 5.749], [9.853, 0.628, 8.017], [2.889, 5.972, 6.078], [6.051, 10.086, 5.896], [4.404, 1.099, 11.782], [4.719, 0.639, 10.115], [4.785, 4.361, 5.173], [0.362, 1.738, 15.333], [1.354, 1.724, 9.381], [5.692, 7.237, 15.225], [0.891, 0.404, 8.554], [9.567, 6.902, 5.529], [1.846, 4.331, 9.676], [9.176, 9.944, 12.468], [7.397, 8.324, 10.623], [9.976, 4.324, 5.497], [4.895, 9.647, 8.217], [7.15, 6.618, 8.13], [6.222, 2.207, 5.336], [5.192, 6.883, 16.79], [5.095, 2.563, 11.887], [7.487, 4.775, 5.064], [0.604, 3.731, 7.621], [3.409, 4.463, 6.056], [5.507, 8.925, 6.899], [6.265, 3.812, 5.622], [6.21, 3.555, 11.265], [1.219, 9.543, 9.581], [0.049, 7.833, 7.919], [10.254, 2.404, 12.661], [2.859, 7.511, 6.517], [0.972, 4.441, 14.462], [9.984, 9.557, 5.918], [9.077, 0.662, 11.343], [9.77, 0.587, 6.41], [8.74, 3.713, 20.922], [1.747, 8.964, 20.929], [6.99, 10.378, 21.407], [3.49, 1.318, 22.936], [2.113, 2.278, 17.304], [2.978, 0.552, 16.205], [1.586, 3.658, 18.838], [5.242, 2.465, 22.51], [2.817, 1.04, 11.955], [6.934, 6.144, 15.17], [3.495, 9.009, 22.887], [2.291, 3.563, 15.661], [4.495, 9.922, 16.726], [1.743, 6.242, 21.119], [6.993, 6.568, 22.932], [2.969, 7.415, 18.784], [6.992, 5.127, 21.406], [1.742, 3.714, 20.925], [6.92, 5.104, 19.161], [5.245, 3.711, 20.923], [3.491, 10.377, 21.411], [7.858, 3.304, 14.696], [8.742, 8.962, 20.926], [7.133, 5.881, 17.27], [10.493, 6.568, 22.934], [5.24, 0.99, 21.122], [6.992, 1.319, 22.932], [9.027, 10.086, 17.02], [1.128, 8.331, 14.729], [8.635, 2.33, 16.994], [8.741, 2.465, 22.507], [3.493, 3.76, 22.881], [3.359, 10.173, 19.317], [1.744, 7.713, 22.512], [1.742, 0.992, 21.121], [10.491, 1.32, 22.934], [3.494, 6.566, 22.932], [3.542, 4.583, 18.999], [3.811, 4.648, 15.998], [7.978, 7.636, 17.56], [10.492, 10.379, 21.41], [3.492, 5.127, 21.406], [8.776, 3.561, 18.771], [10.464, 10.219, 19.288], [5.52, 3.376, 18.816], [3.29, 6.154, 17.299], [10.447, 2.372, 18.75], [1.126, 6.931, 13.411], [7.152, 2.464, 19.276], [5.243, 7.714, 22.508], [1.742, 2.465, 22.51], [10.491, 9.01, 22.885], [5.15, 10.395, 18.509], [4.671, 1.741, 18.15], [3.03, 1.962, 14.725], [8.742, 0.989, 21.119], [1.714, 8.91, 18.835], [5.24, 8.962, 20.923], [8.814, 9.049, 18.767], [8.936, 5.035, 17.221], [5.243, 6.239, 21.117], [1.48, 4.91, 17.234], [6.99, 9.011, 22.882], [4.636, 7.038, 14.055], [6.992, 3.762, 22.884], [7.029, 10.018, 19.213], [10.489, 3.761, 22.881], [10.492, 5.129, 21.407], [8.743, 7.714, 22.511], [8.743, 6.241, 21.12], [0.02, 7.741, 18.58], [10.368, 1.057, 17.175], [6.306, 10.47, 14.318], [5.21, 0.113, 12.737], [10.464, 6.434, 17.118], [10.483, 4.838, 19.336], [6.092, 7.876, 11.419], [6.447, 1.324, 15.743], [1.444, 0.998, 13.419], [1.165, 6.904, 10.146], [7.522, 4.959, 13.725], [9.79, 3.209, 14.37], [4.933, 6.514, 12.169], [6.454, 3.779, 16.946], [2.326, 9.989, 14.616], [1.964, 7.271, 16.243], [1.445, 10.106, 17.125], [0.175, 9.802, 13.139], [8.358, 8.803, 15.653], [3.208, 10.171, 8.997]]}, "structure_after_r2SCAN": {"cell_angstrom": [10.5, 10.5, 28.0], "elements": "O O O O O O Si O Si Si Si O O O O O Si Si Si O O O O O O Si Si Si O O O Si O O O O Si O O O O Si O O O O Si Si O O Si Si O O Si O O O O O Si Si Si Si O O O Si O O O Si O O Hf O O Hf Hf Hf O O O Hf O O O O Hf O O O Hf O O Hf O O O O Hf O Hf O O Hf O O O O O O Hf Hf Hf O Hf Hf O O O Hf Hf O Hf O O O Hf O Hf O O O O O O O O Hf Hf O O Hf Sc O Sc O O O Sc O Mg Mg Sc O O O O O Mg Mg", "tags": "010001100100101110101101100111011110100001101111011100001100000110101010222211121121122122122121222111221222211122111111122211121211212121222211111111111111111111", "positions_angstrom": [[2.609, 7.785, 8.101], [6.077, 5.065, 12.087], [5.663, 5.964, 8.318], [4.306, 8.141, 6.153], [8.296, 1.01, 5.99], [9.281, 5.742, 12.741], [9.156, 2.526, 11.228], [8.242, 5.737, 7.313], [5.286, 4.387, 8.252], [0.32, 5.883, 13.06], [10.488, 8.053, 6.267], [6.395, 3.799, 7.243], [3.502, 6.102, 10.795], [2.153, 3.563, 5.533], [5.574, 3.783, 9.716], [2.056, 0.253, 7.571], [1.99, 5.619, 10.685], [8.825, 5.439, 5.827], [1.22, 7.992, 8.985], [3.838, 4.085, 7.59], [8.066, 10.452, 13.508], [9.815, 8.194, 15.265], [0.274, 1.742, 5.823], [7.627, 3.096, 11.352], [8.74, 8.834, 11.456], [6.728, 1.001, 6.32], [0.624, 3.317, 6.067], [7.126, 3.18, 15.74], [7.787, 7.172, 9.523], [9.759, 3.32, 9.928], [6.477, 1.127, 7.948], [5.906, 0.157, 9.104], [1.339, 5.101, 12.058], [7.006, 9.762, 9.791], [6.256, 9.154, 14.979], [6.797, 8.0, 7.337], [0.707, 3.308, 9.19], [1.538, 8.068, 5.749], [9.853, 0.628, 8.017], [2.889, 5.972, 6.078], [6.051, 10.086, 5.896], [4.286, 1.228, 11.664], [4.684, 0.743, 10.036], [4.785, 4.361, 5.173], [0.226, 2.12, 15.116], [1.2, 1.777, 9.465], [5.513, 7.72, 14.929], [0.869, 0.452, 8.602], [9.567, 6.902, 5.529], [1.811, 4.344, 9.714], [9.096, 10.221, 12.265], [7.445, 8.374, 10.593], [9.976, 4.324, 5.497], [4.895, 9.647, 8.217], [7.15, 6.618, 8.13], [6.222, 2.207, 5.336], [5.04, 7.35, 16.494], [5.08, 2.622, 11.923], [7.487, 4.775, 5.064], [0.604, 3.731, 7.621], [3.409, 4.463, 6.056], [5.507, 8.925, 6.899], [6.265, 3.812, 5.622], [6.11, 3.674, 11.257], [1.216, 9.555, 9.573], [0.049, 7.833, 7.919], [10.148, 2.678, 12.496], [2.859, 7.511, 6.517], [0.5, 4.983, 14.446], [9.984, 9.557, 5.918], [9.018, 0.894, 11.108], [9.77, 0.587, 6.41], [8.534, 4.313, 20.589], [1.541, 9.564, 20.596], [6.785, 10.978, 21.074], [3.285, 1.918, 22.603], [1.985, 2.864, 17.016], [2.81, 1.104, 15.95], [1.389, 4.207, 18.53], [5.036, 3.065, 22.177], [2.702, 1.289, 11.726], [6.779, 6.657, 14.819], [3.29, 9.61, 22.554], [2.077, 4.104, 15.372], [4.336, 10.456, 16.442], [1.538, 6.842, 20.786], [6.787, 7.169, 22.598], [2.867, 7.98, 18.498], [6.786, 5.728, 21.073], [1.537, 4.315, 20.592], [6.718, 5.662, 18.83], [5.039, 4.311, 20.59], [3.286, 10.977, 21.078], [7.766, 3.862, 14.423], [8.536, 9.562, 20.592], [6.965, 6.392, 16.948], [10.288, 7.169, 22.601], [5.035, 1.591, 20.789], [6.787, 1.92, 22.599], [8.821, 10.573, 16.696], [1.002, 8.781, 14.438], [8.435, 2.827, 16.701], [8.535, 3.066, 22.174], [3.288, 4.36, 22.548], [3.142, 10.762, 18.997], [1.539, 8.314, 22.178], [1.537, 1.592, 20.788], [10.286, 1.92, 22.601], [3.288, 7.167, 22.599], [3.368, 5.146, 18.677], [3.581, 5.215, 15.627], [7.822, 8.136, 17.253], [10.286, 10.979, 21.077], [3.287, 5.728, 21.072], [8.588, 4.101, 18.458], [10.241, 10.802, 18.938], [5.323, 3.925, 18.497], [3.131, 6.675, 17.032], [10.265, 2.937, 18.446], [1.029, 7.337, 13.158], [6.952, 3.032, 18.977], [5.037, 8.314, 22.174], [1.537, 3.065, 22.176], [10.286, 9.61, 22.552], [4.959, 10.92, 18.227], [4.513, 2.274, 17.833], [2.801, 2.492, 14.424], [8.536, 1.589, 20.786], [1.554, 9.42, 18.518], [5.035, 9.563, 20.59], [8.619, 9.572, 18.453], [8.755, 5.535, 16.886], [5.037, 6.84, 20.784], [1.327, 5.462, 16.965], [6.784, 9.611, 22.549], [4.399, 7.499, 13.821], [6.787, 4.362, 22.55], [6.85, 10.576, 18.888], [10.284, 4.362, 22.548], [10.286, 5.73, 21.074], [8.537, 8.314, 22.177], [8.537, 6.841, 20.787], [-0.155, 8.296, 18.28], [10.16, 1.517, 16.953], [6.173, 10.908, 14.073], [4.96, 0.132, 12.596], [10.291, 6.929, 16.844], [10.281, 5.416, 19.0], [6.217, 7.912, 11.487], [6.259, 1.894, 15.361], [1.33, 1.404, 13.202], [1.117, 6.903, 10.132], [7.53, 5.496, 13.406], [9.643, 3.506, 14.183], [4.839, 6.69, 12.069], [6.266, 4.31, 16.622], [2.196, 10.462, 14.407], [1.796, 7.815, 16.027], [1.287, 10.653, 16.867], [0.077, 10.16, 12.95], [8.205, 9.23, 15.371], [3.206, 10.186, 8.992]]}, "run_times": ["melt and quench of 2 cells with the learned potential PET-MAD, 64 runs (162 atoms): 2,001 to 4,975 s each on 4 vCPUs (AMD EPYC, Intel Xeon).", "r²SCAN relaxation, 128 runs (162 atoms): 108 to 693 s each on 16 vCPUs (AMD EPYC, Intel Xeon).", "HSE06 single point, 4 runs (162 atoms): 415 to 692 s each on 16 vCPUs (AMD EPYC)."]}